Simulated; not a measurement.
{"formula": "Zr5IrZn4", "space_group": "P4/mmm", "property": "orbital make-up of the electronic states", "method": {"name": "r²SCAN, with Löwdin's projections of the states", "program": "our DFT code", "known_error": "In our tests on 61 crystals, our DFT code and VASP agreed within 0.05 eV on a centre and 1 point on a share nine times in ten, but another choice of orbitals often changes a share by 10 to 60% of itself, and typically moves a centre by 0.1 eV, or by 0.3 for an early metal's d and 0.7 for a metal's p."}, "notes": ["Our DFT code projects the states on free atoms' orbitals, made orthogonal by Löwdin's method, and our own script averages over energy, so counts and shares are approximate.", "A shell's centre is the mean energy of the middle 80% of its filled states, over all its element's atoms, and its marks are the means around their 10% and 90% points. Its count includes its share of the bonds, so a formally empty shell has one too.", "In our tests against measurement (in arXiv:1505.05245 and arXiv:2007.11150), r²SCAN put the d states of Zn and Cd 1.6 to 3.2 eV too high.", "Energies are from the Fermi level, and states are counted down to −12 eV, or −17 for Zr 4d and Zn 3d. A shell may have gaps between its marks, so its centre is a mean and needn't be a level. Weight in a distant band can pull a mark far out, and the centre too.", "Densities of states are of both spins, and are converged to about 5%, except beside narrow peaks and in dips. Those at the Fermi level are averaged over about 0.1 eV, so beside a steep edge they take in its tail.", "The rest of the states lies in shells that aren't named, such as most elements' outer s, or in no orbital, as between the atoms. Most metals' empty p shells aren't projected on, so their neighbours' counts and shares take in part of that weight.", "These states are calculated without spin–orbit coupling, which would split Ir 5d."], "structure": {"cell": {"a": 3.338, "c": 16.373}, "sites": [["Zr", "1a", 0, 0, 0], ["Zr", "2g", 0, 0, 0.2018], ["Zr", "2g", 0, 0, 0.4035], ["Ir", "1d", 0.5, 0.5, 0.5], ["Zn", "2h", 0.5, 0.5, 0.1004], ["Zn", "2h", 0.5, 0.5, 0.3016]], "relaxed_in": "r²SCAN", "starting_structure": "a calculated one from the Alexandria database"}, "values": {"filled_shells": {"Zr 4d": {"electrons_per_atom": 3.4, "centre_eV": -2.14, "lower_mark_eV": -5.2, "upper_mark_eV": -0.5}, "Ir 5d": {"electrons_per_atom": 8.0, "centre_eV": -3.44, "lower_mark_eV": -4.8, "upper_mark_eV": -1.6}, "Zn 3d": {"electrons_per_atom": 9.9, "centre_eV": -7.45, "lower_mark_eV": -7.6, "upper_mark_eV": -7.3}}, "states_at_the_fermi_level_per_eV_per_atom": 0.41, "mean_states_per_eV_per_atom_in_ranges_from_the_fermi_level": {"−1.5 to 0 eV": 0.69, "−0.3 to 0 eV": 0.37, "0 to 0.3 eV": 0.56, "0 to 1.5 eV": 0.83}, "shares_at_the_fermi_level_percent": {"Zr 4d": 69, "Ir 5d": 13, "Zn 3d": 1, "the rest": 17}, "states_at_the_fermi_level_per_eV_per_atom_of_its_element": {"Zr 4d": 0.57, "Ir 5d": 0.54, "Zn 3d": 0.008}}, "ground_state": {"method": "r²SCAN", "program": "our DFT code", "energy_above_hull_meV_per_atom": 37, "magnetic_order": "none"}, "notes_on_the_results": {"notes": ["Within 1.5 eV of the Fermi level the density of states, per eV and atom and averaged over about 0.1 eV, is highest (1.21) at the upper end of that range. Within 1.5 eV of the Fermi level it is lowest (0.33) at −0.15 eV."]}, "run_times": {"this_property": ["Our DFT code, r²SCAN single point with density of states (10 atoms, 363 k-points, 1,600-point k-mesh for the density of states): 18 s on 16 vCPUs (AMD EPYC)."]}}